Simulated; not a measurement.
{"material": "amorphous SiO₂/largely crystalline HfO₂ with an oxide layer of 75% Ag and 25% Mg", "family": "dipole layers between amorphous silica and largely crystalline hafnia", "design": {"dopant": "Mg", "codopant": "Ag", "share": 75}, "added_cations_1e14_per_cm2": {"Ag": 5.44, "Mg": 1.81}, "method": "Learned potentials made this structure. NEP89 quenched the two films, and PET-MAD relaxed them, and then, with every mass set to 25 u, melted the middle of the stack at 5000 K, held it at 3200 K for 4.5 ps, cooled it to 1400 K in 9 ps and then to 100 K, and relaxed it. r²SCAN at 500 eV (PAW, Γ point, dipole correction) then relaxed it for up to 12 steps, towards 0.12 eV/Å. Atoms tagged 0 stayed where the potentials put them, and those tagged 2 moved as one body. The undoped stacks' and crystalline oxides' values were calculated beforehand in the DFT code, with the same PAW files. A threshold shift is the vacuum step of a blank, which is the same stack with a layer of HfO₂, less this stack's.", "check_against_measurements": "This method missed its check: for six elements, differences between mean shifts were 0.32 V off, where 0.25 was allowed and predicting no change gives 0.44. That supports a large change's direction, and not its size. The other quantities are unchecked. No measured shift was compared for Ag.", "limits": "There is no silicon channel, gate metal or fixed charge, and the layer was put at the interface by hand. The potentials have no explicit long-range electrostatics. PET-MAD's energies favour large dipoles more than r²SCAN's do, so it probably exaggerates differences between layers. The slab's free faces can set its gap. The melt's height is fixed by an assumed volume for each oxide, which the added thickness mostly repeats.", "note": "This is one small glass. Its step scatters from glass to glass by 0.6 to 1.2 V, depending on the layer, so only the mean of many is a prediction. A state's shares are as the DFT code divides it among the atoms, and another division would give other shares.", "zero_of_the_shifts": "The blank only adds HfO₂ to HfO₂, which should shift nothing, yet its vacuum step lies 0.26 ± 0.05 V from that of the stack with no layer, for an unknown cause. So the zero of these shifts is unsure by about that much, and those from the blank were mostly more negative than the measured ones.", "threshold_shift_of_all_cells_V": {"mean": -0.831, "standard_error": 0.078, "cells": 123, "mean_from_the_stack_with_no_layer": -0.569}, "r2SCAN": {"vacuum_step_hafnia_less_silica_eV": 2.888, "slab_gap_eV": 0.759, "highest_filled_state_shares": {"O": 0.54, "Si": 0.0, "Hf": 0.04, "Mg": 0.0, "Ag": 0.42}, "lowest_empty_state_shares": {"O": 0.5, "Si": 0.11, "Hf": 0.01, "Mg": 0.0, "Ag": 0.38}, "threshold_shift_V": -3.342, "largest_force_left_eV_per_angstrom": 0.084, "dopants": {"Ag": {"effective_coordination_number": 2.86, "oxygen_bond_angstrom": 2.319, "share_of_its_oxygens_on_Si": 0.61, "share_of_its_oxygens_on_Hf": 0.61}, "Mg": {"effective_coordination_number": 4.27, "oxygen_bond_angstrom": 1.997, "share_of_its_oxygens_on_Si": 0.86, "share_of_its_oxygens_on_Hf": 0.29}}, "Si_O_Si_bridges": 38, "oxygens_on_one_Si": 20, "O_O_bonds": 0}, "structure_from_the_learned_potentials": {"cell_angstrom": [10.5, 10.5, 29.0], "elements": "O O Si Si Si O O O Si O O Si O O Si O Si O Si Si O O O O O Si O Si O O O O Si O Si Si O O Si O O O O Si O O O O O O Si O O Si O O O O O O Si O Si O Si Si O O O Si Si O O O O O O O Hf O O Hf O Hf O Hf Hf O Hf O Hf Hf O O Hf O O O Hf O O O O O O Hf O O Hf O O Hf O O Hf O Hf O Hf O Hf Hf Hf O Hf O Hf O O O Hf O O O O O O O O O Hf O O Hf Mg Mg O Ag Ag O O Ag Ag Ag Ag O O", "tags": "1110001110011001101110100001111000000010001001111010111100111110101110002211112111212211122112112221222112211121111121111221221112121211221111121111111111111", "positions_angstrom": [[4.402, 8.397, 11.378], [0.086, 0.204, 11.274], [2.878, 5.031, 13.295], [5.177, 0.056, 7.147], [10.236, 8.836, 7.533], [8.065, 0.122, 8.846], [3.561, 0.172, 10.48], [1.835, 2.077, 10.734], [6.88, 1.688, 15.778], [1.141, 4.42, 7.926], [4.697, 5.555, 5.966], [1.3, 0.716, 14.804], [7.802, 1.812, 14.46], [2.021, 5.082, 5.562], [1.091, 3.98, 6.36], [0.924, 8.196, 11.345], [10.377, 5.415, 16.391], [6.965, 6.523, 7.11], [10.316, 9.239, 10.726], [4.629, 4.036, 9.506], [3.258, 4.882, 9.656], [5.476, 10.496, 8.71], [8.066, 6.803, 9.518], [4.266, 1.364, 6.748], [8.49, 2.088, 7.117], [3.159, 6.142, 6.092], [2.283, 10.496, 5.776], [6.699, 0.497, 9.728], [2.924, 5.545, 14.824], [1.651, 5.726, 12.4], [7.627, 3.696, 12.338], [9.384, 10.019, 6.737], [2.674, 8.983, 6.29], [4.204, 9.258, 6.867], [2.622, 1.268, 6.76], [8.585, 3.684, 6.773], [8.774, 4.814, 7.954], [2.877, 6.382, 7.679], [2.916, 1.457, 9.724], [6.706, 0.15, 6.54], [2.934, 7.616, 5.408], [1.292, 8.655, 7.121], [0.05, 1.636, 15.1], [8.154, 0.487, 7.268], [1.854, 2.555, 6.181], [8.855, 8.707, 11.242], [4.093, 2.51, 9.319], [10.261, 4.262, 15.255], [4.369, 10.442, 13.071], [9.471, 7.399, 7.34], [4.586, 10.02, 11.564], [7.084, 4.106, 6.182], [9.692, 6.235, 11.511], [0.864, 1.49, 11.931], [6.21, 10.194, 11.08], [7.137, 6.93, 12.043], [10.009, 3.853, 5.927], [5.543, 4.683, 8.33], [2.933, 3.433, 13.301], [1.119, 6.236, 9.768], [8.388, 7.146, 11.084], [5.592, 4.204, 10.755], [0.796, 6.568, 11.349], [2.164, 1.002, 8.32], [6.403, 3.031, 11.55], [2.068, 5.464, 8.742], [1.78, 0.908, 13.177], [6.882, 2.021, 10.259], [4.405, 6.453, 17.937], [8.352, 6.4, 7.972], [6.032, 5.204, 6.856], [10.206, 9.215, 9.113], [9.341, 3.321, 21.947], [1.835, 10.182, 21.329], [10.492, 2.8, 17.86], [5.314, 1.978, 15.372], [0.084, 6.863, 15.722], [2.571, 1.526, 15.517], [3.277, 8.582, 21.777], [5.91, 5.459, 15.872], [7.452, 2.89, 16.805], [0.586, 8.567, 16.757], [9.919, 8.665, 23.592], [5.723, 3.488, 20.544], [1.865, 1.587, 23.253], [3.046, 1.545, 21.591], [7.811, 9.713, 18.175], [8.994, 5.458, 17.309], [3.975, 1.798, 13.905], [4.094, 3.364, 21.743], [8.652, 1.402, 21.743], [0.602, 0.258, 19.596], [7.502, 0.837, 19.503], [6.776, 4.738, 22.488], [5.905, 0.121, 20.713], [8.538, 8.652, 19.815], [9.732, 7.015, 21.706], [7.178, 7.728, 23.518], [5.903, 6.602, 22.567], [5.937, 9.286, 19.004], [9.846, 10.156, 21.452], [1.47, 3.537, 21.454], [1.946, 8.633, 23.407], [6.741, 2.1, 21.563], [5.069, 7.759, 14.548], [0.592, 6.908, 23.167], [1.689, 6.797, 21.468], [1.971, 1.776, 19.703], [9.062, 6.87, 19.007], [2.47, 4.941, 19.668], [1.858, 5.012, 23.476], [5.302, 7.19, 12.726], [1.074, 9.687, 15.165], [10.304, 2.578, 12.352], [8.666, 2.187, 18.456], [4.225, 5.632, 12.581], [8.685, 5.225, 21.708], [9.534, 0.314, 18.121], [0.824, 3.734, 19.458], [5.178, 3.813, 18.523], [2.347, 6.679, 18.654], [2.989, 5.158, 21.768], [0.477, 3.37, 23.148], [3.383, 7.953, 19.825], [8.348, 8.525, 22.113], [9.861, 1.405, 23.435], [5.467, 7.32, 19.543], [1.429, 9.79, 18.151], [5.355, 2.268, 12.474], [7.345, 10.318, 22.111], [4.102, 6.664, 15.938], [9.882, 5.196, 23.488], [9.895, 1.966, 20.115], [5.362, 8.373, 21.33], [7.377, 6.797, 21.001], [4.969, 5.634, 20.727], [3.907, 6.748, 22.829], [4.273, 0.006, 22.015], [0.47, 7.364, 18.601], [7.59, 3.759, 19.402], [6.67, 4.668, 17.661], [4.712, 1.61, 20.027], [1.176, 4.978, 17.397], [0.653, 10.255, 23.041], [9.425, 2.87, 14.089], [0.975, 3.002, 16.205], [7.077, 0.331, 16.619], [7.528, 0.417, 12.874], [9.386, 3.893, 10.761], [2.478, 7.587, 16.767], [7.015, 6.529, 18.457], [3.836, 1.945, 17.878], [7.723, 7.036, 15.785], [4.024, 7.921, 9.234], [6.773, 4.598, 14.124], [8.937, 8.298, 17.224], [9.848, 5.113, 19.937]]}, "structure_after_r2SCAN": {"cell_angstrom": [10.5, 10.5, 29.0], "elements": "O O Si Si Si O O O Si O O Si O O Si O Si O Si Si O O O O O Si O Si O O O O Si O Si Si O O Si O O O O Si O O O O O O Si O O Si O O O O O O Si O Si O Si Si O O O Si Si O O O O O O O Hf O O Hf O Hf O Hf Hf O Hf O Hf Hf O O Hf O O O Hf O O O O O O Hf O O Hf O O Hf O O Hf O Hf O Hf O Hf Hf Hf O Hf O Hf O O O Hf O O O O O O O O O Hf O O Hf Mg Mg O Ag Ag O O Ag Ag Ag Ag O O", "tags": "1110001110011001101110100001111000000010001001111010111100111110101110002211112111212211122112112221222112211121111121111221221112121211221111121111111111111", "positions_angstrom": [[4.399, 8.34, 11.302], [-0.017, 0.24, 11.159], [2.689, 4.909, 13.133], [5.177, 0.056, 7.147], [10.236, 8.836, 7.533], [8.065, 0.122, 8.846], [3.554, 0.148, 10.44], [1.793, 2.085, 10.648], [6.629, 1.507, 15.462], [1.141, 4.42, 7.926], [4.697, 5.555, 5.966], [1.087, 0.625, 14.619], [7.604, 1.406, 14.17], [2.021, 5.082, 5.562], [1.091, 3.98, 6.36], [0.844, 8.183, 11.347], [9.914, 5.388, 16.009], [6.965, 6.523, 7.11], [10.272, 9.245, 10.722], [4.629, 4.035, 9.518], [3.253, 4.884, 9.652], [5.476, 10.496, 8.71], [7.996, 6.873, 9.475], [4.266, 1.364, 6.748], [8.49, 2.088, 7.117], [3.159, 6.142, 6.092], [2.283, 10.496, 5.776], [6.698, 0.462, 9.748], [2.596, 5.383, 14.651], [1.481, 5.602, 12.232], [7.497, 3.524, 12.406], [9.384, 10.019, 6.737], [2.674, 8.983, 6.29], [4.204, 9.258, 6.867], [2.622, 1.268, 6.76], [8.585, 3.684, 6.773], [8.774, 4.814, 7.954], [2.877, 6.382, 7.679], [2.926, 1.452, 9.721], [6.706, 0.15, 6.54], [2.934, 7.616, 5.408], [1.292, 8.655, 7.121], [-0.093, 1.664, 14.797], [8.154, 0.487, 7.268], [1.854, 2.555, 6.181], [8.797, 8.727, 11.262], [4.082, 2.521, 9.282], [9.761, 4.221, 14.893], [4.261, 10.303, 13.03], [9.471, 7.399, 7.34], [4.588, 9.97, 11.526], [7.084, 4.106, 6.182], [9.593, 6.227, 11.385], [0.772, 1.528, 11.806], [6.192, 10.141, 11.054], [7.051, 6.929, 11.996], [10.009, 3.853, 5.927], [5.543, 4.683, 8.33], [2.754, 3.319, 13.074], [1.09, 6.301, 9.68], [8.296, 7.167, 11.058], [5.625, 4.185, 10.742], [0.694, 6.559, 11.262], [2.164, 1.002, 8.32], [6.299, 2.9, 11.53], [2.068, 5.464, 8.742], [1.649, 0.84, 13.004], [6.897, 1.993, 10.226], [3.914, 6.292, 17.664], [8.352, 6.4, 7.972], [6.032, 5.204, 6.856], [10.206, 9.215, 9.113], [8.897, 3.152, 21.632], [1.392, 10.012, 21.014], [10.081, 2.682, 17.558], [5.135, 2.016, 15.042], [-0.4, 6.835, 15.326], [2.434, 1.25, 15.336], [2.834, 8.413, 21.462], [5.468, 5.344, 15.606], [7.203, 2.743, 16.426], [0.121, 8.494, 16.486], [9.476, 8.496, 23.277], [5.272, 3.319, 20.221], [1.422, 1.418, 22.938], [2.603, 1.376, 21.276], [7.364, 9.55, 17.895], [8.555, 5.388, 16.953], [3.759, 1.668, 13.721], [3.651, 3.194, 21.428], [8.209, 1.233, 21.428], [0.171, 0.088, 19.306], [7.092, 0.666, 19.196], [6.333, 4.568, 22.173], [5.459, -0.041, 20.411], [8.118, 8.486, 19.488], [9.288, 6.846, 21.391], [6.735, 7.559, 23.203], [5.459, 6.432, 22.252], [5.503, 9.11, 18.7], [9.402, 9.987, 21.137], [1.027, 3.368, 21.139], [1.503, 8.464, 23.092], [6.294, 1.928, 21.228], [4.762, 7.724, 14.416], [0.149, 6.739, 22.852], [1.246, 6.628, 21.153], [1.524, 1.609, 19.401], [8.603, 6.688, 18.701], [1.993, 4.788, 19.325], [1.415, 4.843, 23.161], [5.17, 7.072, 12.688], [0.625, 9.623, 14.864], [10.19, 2.613, 12.159], [8.271, 2.013, 18.155], [4.017, 5.578, 12.439], [8.242, 5.056, 21.393], [9.121, 0.15, 17.778], [0.38, 3.558, 19.198], [4.779, 3.644, 18.185], [1.873, 6.549, 18.367], [2.546, 4.989, 21.453], [0.034, 3.201, 22.833], [2.935, 7.803, 19.511], [7.905, 8.356, 21.798], [9.418, 1.236, 23.12], [5.031, 7.145, 19.249], [1.037, 9.645, 17.866], [5.111, 2.098, 12.194], [6.902, 10.149, 21.796], [3.676, 6.616, 15.739], [9.438, 5.026, 23.173], [9.474, 1.797, 19.802], [4.919, 8.204, 21.015], [6.933, 6.63, 20.658], [4.518, 5.466, 20.411], [3.464, 6.579, 22.514], [3.83, -0.163, 21.7], [-0.004, 7.229, 18.248], [7.179, 3.59, 19.062], [6.285, 4.479, 17.344], [4.272, 1.448, 19.708], [0.73, 4.916, 16.951], [0.21, 10.086, 22.726], [9.066, 2.747, 13.804], [0.556, 3.097, 15.95], [6.622, 0.163, 16.324], [8.086, -0.415, 13.181], [9.17, 3.914, 10.72], [2.013, 7.501, 16.454], [6.555, 6.36, 18.113], [3.352, 1.7, 17.592], [7.383, 6.997, 15.356], [3.997, 7.926, 9.208], [6.51, 4.558, 14.012], [8.494, 8.194, 16.884], [9.405, 4.95, 19.607]]}, "run_times": ["melt and quench of 2 cells with the learned potential PET-MAD, 64 runs (157 atoms): 2,581 to 6,597 s each on 4 vCPUs (AMD EPYC, Intel Xeon).", "r²SCAN relaxation, 125 runs (157 atoms): 120 to 1,118 s each on 16 vCPUs (AMD EPYC, Intel Xeon).", "HSE06 single point, 4 runs (157 atoms): 373 to 488 s each on 16 vCPUs (AMD EPYC)."]}